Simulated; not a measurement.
{"what": "The passage of one Sn atom through monolayer 1H-WSe₂ with a vacancy of one W and three of its Se neighbours (cut from the upper face).", "series": ["Metals through monolayer 1H-WSe₂ with a vacancy of one W and three of its Se neighbours (cut from the upper face) (the metal changes)", "Sn through openings in monolayer 1H-WSe₂ (the opening changes)"], "method": "Plane-wave PAW DFT in our DFT code, with a smooth cutoff about 450 eV, Gaussian smearing of 0.01 eV, a dipole correction and a search for lower electronic states at each minimum and top. Structures, and every value that names no other method, are from r²SCAN+rVV10 on Γ alone, at its own lattice constant. The values of HSE06+rVV10, rev-vdW-DF2, RPBE are single points at those structures, and not their own minima or saddles. HSE06's rVV10 has our DFT code's own fitted damping. RPBE has no dispersion. Each value under energies includes the change that r²SCAN+rVV10 gave on a Γ-centred 3×3 k-mesh. The periodic cell is neutral, with one guest, and the sheet free-standing, with no substrate, metal film or field. Energies are static, with no zero-point or thermal terms, and with collinear spin and no spin–orbit coupling.", "search": "The learned potential PET-MAD-S 1.6 proposed the structures: it dropped the atom on up to ten spots of each face (or of one, where they're alike) and put it at 16 random places in the sheet, all within 2.5 Å of the defect's middle, and relaxed 9 ways through, of which 1 had its minima relaxed in DFT. The minima and tops given here were then relaxed in r²SCAN+rVV10, with every atom free and the cell fixed, the tops by a climbing elastic band. The atom was also dropped into the widest channel, and straight over the potential's best landing, in r²SCAN+rVV10 itself. The path is the lowest over all those hops, which may be joined through copies by symmetry. Hops that looked far lower than the highest weren't climbed. No path was tried on which the atom stays behind in place of one of the sheet's, so a lower route may exist. The landings and the path were chosen on the coarser k-mesh. In choosing the deepest minimum, two more within 0.15 eV of the lowest were also compared on the finer one.", "lab_check": "The barriers are unchecked, as we found no measured one for a metal's passage through a known opening. Against related measurements, mostly on supported sheets or bulk crystals, r²SCAN+rVV10 missed two of our marks. Taking a top under the free atom's energy plus 0.3 eV as passable, it gave 4 of 5 reported outcomes (3 of them inferred with DFT's help), but not the only one that was blocked, Au at bilayer silica. For K on graphene it gave a binding 46% (0.46 eV) stronger, and a height just over 7% lower, than those on graphite, against marks of 25% and 7%. It met our marks on 6 bond lengths in graphene's holes (1.2% off on average; 4 are EXAFS fits of N-doped carbon powders) and on adatoms' sites and magnetism (5 of 6 right, but not Co's site).", "known_errors": "The search can miss a lower path or minimum. A second one, with other random starts and twice the effort, moved 5 of 58 random cases' barriers by over 0.1 eV: one down by 0.4 eV (53%), and four up by 8 to 14%. Another learned potential led DFT to a barrier over 0.1 eV lower in 2 of 27 (by 4 to 5%), and to such a deeper minimum in 1 of 28 (by 7% of its binding). Cells about twice as large moved 10 barriers by 0.05 eV on average (1.5% of their mean, but 45% of the smallest), and their binding energies by up to 7%, though the cases that depend most on the k-mesh weren't among them. In 4 cases VASP, on the same structures, differed by up to 0.02 eV in the barrier (at most 8%) and up to 0.13 eV in the binding energy (29% of that one).", "definitions": "A minimum counts if the guest has pulled none of the sheet's atoms from its place and lies within 3.3 Å of the defect's axis, or else only where no other was found. A landing is the lowest such one that an atom dropped from that side relaxed into, which can lie within the sheet, or at which the proposed paths stopped at over 2.2 Å from the middle on that side, if the way from there has the same top. A barrier is the path's top over that landing, so it leaves out the energy to get away again afterwards. The binding energy is the free atom's and the empty sheet's, less that of the deepest minimum that counts, which needn't lie on the path. A height is over the sheet's middle plane, as that lies about the atom. The solid metal is β-Sn.", "empty_sheet": {"cell": "W26Se51", "unstrained_lattice_constant_A": 3.299, "faces_are_alike": false, "widest_straight_channel_radius_to_the_nuclei_A": 1.76, "cell_moment_muB": {"r²SCAN+rVV10": 0.0, "HSE06+rVV10": 0.0, "rev-vdW-DF2": 0.0, "RPBE": 0.0}, "highest_filled_and_lowest_empty_level_from_the_upper_vacuum_eV": {"r²SCAN+rVV10": [-5.17, -4.31], "HSE06+rVV10": [-5.39, -4.2]}, "about": "This is the lowest form that was found from starts near the plain cut. One whose atoms have hopped to other sites could be lower.", "largest_move_as_the_opening_relaxed_A": 2.64, "rebuilt": "Its lowest form that was found, which is used here, has moved one Se from a height of -1.7 to 0.9 Å."}, "free_atom_moment_muB": {"r²SCAN+rVV10": 2.0, "HSE06+rVV10": 2.0, "rev-vdW-DF2": 2.0, "RPBE": 2.0}, "outcome": "In r²SCAN+rVV10 the cell's moment is 2 μB at the upper landing and 0 at the top, so the barrier assumes that the spin changes freely on the way. In r²SCAN+rVV10 the opening holds the atom 2.2 eV more tightly than the perfect sheet does, so getting away costs more than passing.", "energies": {"barrier_from_above_eV": {"r²SCAN+rVV10": 0.52, "HSE06+rVV10": 0.45, "rev-vdW-DF2": 0.57, "RPBE": 0.55}, "barrier_from_below_eV": {"r²SCAN+rVV10": 0.6, "HSE06+rVV10": 0.6, "rev-vdW-DF2": 0.69, "RPBE": 0.57}, "binding_energy_eV": {"r²SCAN+rVV10": 3.16, "HSE06+rVV10": 3.46, "rev-vdW-DF2": 3.13, "RPBE": 2.42}, "top_over_the_free_atom_eV": {"r²SCAN+rVV10": -2.54, "HSE06+rVV10": -2.87, "rev-vdW-DF2": -2.4, "RPBE": -1.63}, "top_over_the_deepest_minimum_eV": {"r²SCAN+rVV10": 0.63, "HSE06+rVV10": 0.59, "rev-vdW-DF2": 0.73, "RPBE": 0.8}, "deepest_minimum_over_the_solid_metal_eV": {"r²SCAN+rVV10": 0.23}, "top_over_the_solid_metal_eV": {"r²SCAN+rVV10": 0.86}, "deepest_minimum_over_an_adatom_on_the_perfect_sheet_eV": {"r²SCAN+rVV10": -2.18, "HSE06+rVV10": -2.47, "rev-vdW-DF2": -2.15, "RPBE": -1.96}, "top_over_an_adatom_on_the_perfect_sheet_eV": {"r²SCAN+rVV10": -1.55, "HSE06+rVV10": -1.89, "rev-vdW-DF2": -1.43, "RPBE": -1.17}}, "agreement": {"barrier_from_above": "The 4 functionals span 0.12 eV (23% of r²SCAN+rVV10's value), and agree on the sign.", "binding_energy": "The 4 functionals span 1.04 eV (33% of r²SCAN+rVV10's value), and agree on the sign.", "top_over_the_free_atom": "The 4 functionals span 1.24 eV (49% of r²SCAN+rVV10's value), and agree on the sign."}, "rates": {"about": "log₁₀ of the passages a second of an atom at the upper landing, by Arrhenius's law with an assumed, and not calculated, attempt frequency of 10¹³ per second. It leaves out getting away on the far side, and the atom's leaving by easier ways.", "at_100_C": {"r²SCAN+rVV10": 6.0, "HSE06+rVV10": 6.9, "rev-vdW-DF2": 5.3, "RPBE": 5.6, "spread_in_decades": 1.6}, "at_400_C": {"r²SCAN+rVV10": 9.1, "HSE06+rVV10": 9.6, "rev-vdW-DF2": 8.7, "RPBE": 8.9, "spread_in_decades": 0.9}}, "landing_from_above": {"height_A": 2.13, "nearest_neighbours_A": {"W": [2.91, 2.93]}, "guest_hirshfeld_moment_muB": 0.21, "guest_bader_charge_e": 0.47, "largest_move_of_a_sheet_atom_A": 0.35, "cell_moment_muB": {"r²SCAN+rVV10": 2.0, "HSE06+rVV10": 2.0, "rev-vdW-DF2": 2.0, "RPBE": 2.0}, "highest_filled_and_lowest_empty_level_from_the_upper_vacuum_eV": {"r²SCAN+rVV10": [-4.91, -4.51], "HSE06+rVV10": [-5.16, -4.4]}}, "landing_from_below": {"height_A": -1.98, "nearest_neighbours_A": {"W": [2.82, 2.83]}, "guest_hirshfeld_moment_muB": 0.0, "guest_bader_charge_e": 0.52, "largest_move_of_a_sheet_atom_A": 0.19, "cell_moment_muB": {"r²SCAN+rVV10": 0.0, "HSE06+rVV10": 0.0, "rev-vdW-DF2": 0.0, "RPBE": 0.0}, "highest_filled_and_lowest_empty_level_from_the_upper_vacuum_eV": {"r²SCAN+rVV10": [-5.14, -4.48], "HSE06+rVV10": [-5.37, -4.42]}}, "deepest_minimum": {"height_A": 0.16, "nearest_neighbours_A": {"Se": [2.65, 2.69, 2.76], "W": [2.81, 2.85, 3.17]}, "guest_hirshfeld_moment_muB": 0.0, "guest_bader_charge_e": 0.51, "largest_move_of_a_sheet_atom_A": 0.93, "cell_moment_muB": {"r²SCAN+rVV10": 0.0, "HSE06+rVV10": 0.0, "rev-vdW-DF2": 0.0, "RPBE": 0.0}, "highest_filled_and_lowest_empty_level_from_the_upper_vacuum_eV": {"r²SCAN+rVV10": [-5.25, -4.56], "HSE06+rVV10": [-5.48, -4.49]}}, "top_of_the_path": {"height_A": -1.23, "nearest_neighbours_A": {"Se": [2.57, 2.59], "W": [2.64, 2.99]}, "guest_hirshfeld_moment_muB": 0.0, "guest_bader_charge_e": 0.6, "largest_move_of_a_sheet_atom_A": 1.05, "cell_moment_muB": {"r²SCAN+rVV10": 0.0, "HSE06+rVV10": 0.0, "rev-vdW-DF2": 0.0, "RPBE": 0.0}, "highest_filled_and_lowest_empty_level_from_the_upper_vacuum_eV": {"r²SCAN+rVV10": [-5.16, -4.57], "HSE06+rVV10": [-5.4, -4.44]}, "energy_of_bending_the_sheet_alone_eV": 1.91}, "path": {"about": "From above to below, in r²SCAN+rVV10, without the finer mesh. Energies count from the landing from above, and the images' include the smearing's entropy.", "steps": [{"minimum_eV": 0.0, "height_A": 2.13, "nearest_neighbours_A": {"W": [2.91, 2.93]}}, {"hop": "climbed", "top_eV": 0.27, "images_height_A": [2.13, 1.5, 1.22, 0.77, 0.16], "images_eV": [0.0, -0.03, 0.12, 0.27, -0.06], "images_cell_moment_muB": [2.0, 0.0, 0.0, 0.0, 0.0]}, {"minimum_eV": -0.06, "height_A": 0.16, "nearest_neighbours_A": {"Se": [2.65, 2.69, 2.76], "W": [2.81, 2.85, 3.17]}}, {"hop": "climbed", "top_eV": 0.54, "images_height_A": [0.16, -0.21, -0.75, -1.23, -1.65, -1.78, -1.91, -1.98], "images_eV": [-0.06, 0.03, 0.34, 0.54, 0.47, 0.31, -0.01, -0.09], "images_cell_moment_muB": [0, 0, 0, 0, 0, 0, 0, 0]}, {"minimum_eV": -0.09, "height_A": -1.98, "nearest_neighbours_A": {"W": [2.82, 2.83]}}], "crosses_this_far_from_the_axis_A": 0.6}, "structures": {"about": "Cartesian positions in Å, from r²SCAN+rVV10, of the guest and of 24 of the sheet's atoms about its way.", "cell": [[14.846, 8.572, 0.0], [-14.846, 8.572, 0.0], [0.0, 0.0, 17.0]], "empty": ["W 3.30 0.01 -0.01", "Se 4.90 -0.91 1.67", "Se 4.91 -0.97 -1.68", "Se -3.05 1.76 1.53", "Se -3.29 1.90 -1.81", "Se 1.18 -0.68 0.91", "W -1.62 2.91 -0.21", "Se 0.07 1.68 -1.38", "W 1.68 2.93 -0.11", "Se 3.20 1.92 1.63", "Se 3.30 1.84 -1.72", "W 0.00 -5.69 -0.03", "W -1.69 -2.92 -0.11", "Se -0.06 -3.73 1.63", "Se 0.05 -3.77 -1.72", "W 1.64 -2.86 -0.01", "Se 3.24 -3.79 1.67", "Se 3.29 -3.77 -1.68", "Se -3.30 -3.78 1.62", "Se -3.30 -3.86 -1.76", "Se -4.87 -0.95 1.58", "Se -5.00 -0.96 -1.79", "W -3.34 -0.05 -0.21", "Se -1.42 -0.90 -1.38"], "landing_from_above": ["Sn -1.71 -1.02 2.08", "W 3.27 -0.01 0.02", "Se 4.89 -0.92 1.67", "Se 4.89 -0.96 -1.67", "Se -3.08 1.84 1.54", "Se -3.26 1.90 -1.76", "Se 1.15 -0.74 0.95", "W -1.58 2.96 -0.17", "Se 0.04 1.57 -1.24", "W 1.66 2.92 -0.09", "Se 3.18 1.92 1.65", "Se 3.27 1.83 -1.70", "W 0.02 -5.69 -0.06", "W -1.68 -2.91 -0.13", "Se -0.02 -3.75 1.61", "Se 0.09 -3.75 -1.72", "W 1.71 -2.87 0.01", "Se 3.28 -3.81 1.68", "Se 3.33 -3.77 -1.70", "Se -3.30 -3.78 1.62", "Se -3.34 -3.85 -1.75", "Se -4.90 -0.96 1.61", "Se -5.00 -0.98 -1.76", "W -3.32 -0.05 -0.16", "Se -1.61 -0.99 -1.66"], "landing_from_below": ["Sn 1.68 -0.97 -2.05", "W 3.39 0.14 -0.10", "Se 4.89 -0.93 1.62", "Se 4.97 -0.93 -1.74", "Se -3.05 1.76 1.53", "Se -3.29 1.90 -1.81", "Se 1.27 -0.74 0.82", "W -1.63 2.92 -0.20", "Se 0.09 1.72 -1.38", "W 1.72 2.97 -0.12", "Se 3.20 1.96 1.64", "Se 3.36 1.98 -1.77", "W -0.03 -5.72 -0.02", "W -1.72 -2.97 -0.13", "Se -0.10 -3.74 1.63", "Se -0.04 -3.90 -1.78", "W 1.57 -3.01 -0.10", "Se 3.25 -3.77 1.62", "Se 3.29 -3.84 -1.74", "Se -3.31 -3.79 1.62", "Se -3.34 -3.89 -1.76", "Se -4.86 -0.95 1.59", "Se -5.00 -0.96 -1.79", "W -3.34 -0.05 -0.20", "Se -1.46 -0.94 -1.40"], "deepest_minimum": ["Sn -0.50 -0.33 0.15", "W 3.31 -0.04 0.09", "Se 4.96 -0.92 1.72", "Se 4.88 -0.97 -1.64", "Se -3.15 1.76 1.52", "Se -3.27 1.89 -1.76", "Se 1.58 -0.73 1.75", "W -1.52 2.77 -0.13", "Se 0.19 1.61 -1.58", "W 1.65 2.92 -0.10", "Se 3.24 1.97 1.63", "Se 3.32 1.81 -1.65", "W -0.01 -5.66 -0.05", "W -1.74 -2.83 -0.22", "Se -0.11 -3.67 1.57", "Se 0.08 -3.71 -1.72", "W 1.63 -2.67 0.03", "Se 3.19 -3.73 1.69", "Se 3.25 -3.67 -1.63", "Se -3.29 -3.74 1.54", "Se -3.33 -3.87 -1.82", "Se -4.86 -0.97 1.55", "Se -5.04 -0.95 -1.81", "W -3.32 -0.11 -0.24", "Se -1.87 -1.07 -2.12"], "top_of_the_path": ["Sn 0.39 -0.84 -1.16", "W 3.31 0.09 0.10", "Se 4.94 -0.92 1.70", "Se 4.88 -0.94 -1.60", "Se -3.12 1.66 1.49", "Se -3.33 1.90 -1.82", "Se 1.46 -0.78 1.49", "W -1.72 2.91 -0.15", "Se 0.09 1.73 -1.16", "W 1.83 2.94 0.01", "Se 3.32 1.95 1.76", "Se 3.32 1.84 -1.70", "W -0.02 -5.72 -0.06", "W -1.74 -2.76 -0.31", "Se -0.15 -3.68 1.50", "Se 0.02 -3.88 -1.80", "W 1.64 -2.89 -0.06", "Se 3.23 -3.77 1.69", "Se 3.31 -3.78 -1.69", "Se -3.25 -3.69 1.48", "Se -3.32 -3.89 -1.85", "Se -4.80 -0.98 1.48", "Se -5.04 -0.96 -1.85", "W -3.25 -0.14 -0.32", "Se -1.90 -1.05 -2.30"]}, "run_times": ["relaxation with r²SCAN+rVV10 in our DFT code (3 atoms): 8 s on 8 vCPUs (AMD EPYC).", "starting structures, relaxed by the learned potential PET-MAD-S 1.6 (77 atoms): 71 s on 4 vCPUs (AMD EPYC).", "r²SCAN+rVV10 relaxations in our DFT code, with searches for lower electronic states, 32 runs (77 to 78 atoms): 154 to 2,814 s each on 16 vCPUs (AMD EPYC, AMD EPYC 9755, Intel Xeon).", "a search for resting places and paths, by the learned potential PET-MAD-S 1.6 (78 atoms): 388 s on 8 vCPUs (Intel Xeon).", "r²SCAN+rVV10 climbing elastic band in our DFT code, with a search for lower electronic states at its top, 2 runs (78 atoms): 685 to 5,401 s each on 16 vCPUs (AMD EPYC, Intel Xeon).", "single points in our DFT code, with searches for lower electronic states, by r²SCAN+rVV10, rev-vdW-DF2, RPBE, 7 runs (1 to 78 atoms): 136 to 3,020 s each on 16 vCPUs (AMD EPYC, AMD EPYC 9755, Intel Xeon).", "HSE06+rVV10 single point in our DFT code, started from r²SCAN+rVV10's, with searches for lower electronic states, 4 runs (78 atoms): 62 to 93 s each on one H100.", "single points in our DFT code, with searches for lower electronic states, by r²SCAN+rVV10 (77 atoms): 831 s on 16 vCPUs (Intel Xeon).", "HSE06+rVV10 single point in our DFT code, started from r²SCAN+rVV10's, with searches for lower electronic states, 2 runs (1 to 77 atoms): 23 to 62 s each on one H200.", "r²SCAN+rVV10 relaxation of the solid metal in our DFT code (2 atoms): 20 s on 8 vCPUs (AMD EPYC)."]}